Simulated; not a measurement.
{"material": "amorphous SiO₂/largely crystalline HfO₂ with an oxide layer of 75% Ra and 25% Ta", "family": "dipole layers between amorphous silica and largely crystalline hafnia", "design": {"dopant": "Ra", "codopant": "Ta", "share": 25}, "added_cations_1e14_per_cm2": {"Ra": 5.44, "Ta": 1.81}, "method": "Learned potentials made this structure. NEP89 quenched the two films, and PET-MAD relaxed them, and then, with every mass set to 25 u, melted the middle of the stack at 5000 K, held it at 3200 K for 4.5 ps, cooled it to 1400 K in 9 ps and then to 100 K, and relaxed it. r²SCAN at 500 eV (PAW, Γ point, dipole correction) then relaxed it for up to 12 steps, towards 0.12 eV/Å. Atoms tagged 0 stayed where the potentials put them, and those tagged 2 moved as one body. The undoped stacks' and crystalline oxides' values were calculated beforehand in the DFT code, with the same PAW files. A threshold shift is the vacuum step of a blank, which is the same stack with a layer of HfO₂, less this stack's.", "check_against_measurements": "This method missed its check: for six elements, differences between mean shifts were 0.32 V off, where 0.25 was allowed and predicting no change gives 0.44. That supports a large change's direction, and not its size. The other quantities are unchecked. No measured shift was compared for Ra.", "limits": "There is no silicon channel, gate metal or fixed charge, and the layer was put at the interface by hand. The potentials have no explicit long-range electrostatics. PET-MAD's energies favour large dipoles more than r²SCAN's do, so it probably exaggerates differences between layers. The slab's free faces can set its gap. The melt's height is fixed by an assumed volume for each oxide, which the added thickness mostly repeats.", "note": "This is one small glass. Its step scatters from glass to glass by 0.6 to 1.2 V, depending on the layer, so only the mean of many is a prediction. A state's shares are as the DFT code divides it among the atoms, and another division would give other shares.", "zero_of_the_shifts": "The blank only adds HfO₂ to HfO₂, which should shift nothing, yet its vacuum step lies 0.26 ± 0.05 V from that of the stack with no layer, for an unknown cause. So the zero of these shifts is unsure by about that much, and those from the blank were mostly more negative than the measured ones.", "threshold_shift_of_all_cells_V": {"mean": -0.951, "standard_error": 0.089, "cells": 128, "mean_from_the_stack_with_no_layer": -0.686}, "r2SCAN": {"vacuum_step_hafnia_less_silica_eV": 0.53, "slab_gap_eV": 3.554, "highest_filled_state_shares": {"O": 0.94, "Si": 0.0, "Hf": 0.03, "Ra": 0.01, "Ta": 0.02}, "lowest_empty_state_shares": {"O": 0.6, "Si": 0.13, "Hf": 0.02, "Ra": 0.26, "Ta": 0.0}, "threshold_shift_V": -1.919, "largest_force_left_eV_per_angstrom": 0.077, "dopants": {"Ra": {"effective_coordination_number": 5.59, "oxygen_bond_angstrom": 2.758, "share_of_its_oxygens_on_Si": 0.26, "share_of_its_oxygens_on_Hf": 0.65}, "Ta": {"effective_coordination_number": 4.66, "oxygen_bond_angstrom": 1.925, "share_of_its_oxygens_on_Si": 0.27, "share_of_its_oxygens_on_Hf": 0.55}}, "Si_O_Si_bridges": 46, "oxygens_on_one_Si": 4, "O_O_bonds": 0}, "structure_from_the_learned_potentials": {"cell_angstrom": [10.5, 10.5, 30.0], "elements": "O O O Si O O Si Si O O O O O O Si O O Si Si O O O Si O O Si Si Si Si O O O Si Si O O O O O O O O O Si O Si O O O O O O Si Si Si O Si O Si O Si O O Si O Si Si O O O O O O O Hf O O O Hf O O O Hf O O O O Hf Hf Hf O Hf Hf Hf O Hf Hf O Hf O Hf Hf O O O Hf Hf O O O O O Hf O O O Hf O O O Hf Hf O Hf O Hf Hf O O O O O O O O O Hf O O O O O O O O Ra Ra O Ta O O Ta O Ra Ra O Ra O O O Ra O O", "tags": "0010101110110011100001100000111101010111100011001100110001111111000011002121222112111212221121211121112122122111121222122221211111122211222212121111111111111111111", "positions_angstrom": [[1.993, 1.491, 8.876], [4.124, 2.274, 7.479], [1.86, 9.357, 12.252], [9.264, 4.665, 5.955], [8.549, 8.926, 10.074], [5.684, 2.677, 5.448], [4.524, 9.872, 9.568], [3.895, 3.98, 11.157], [8.287, 0.928, 10.384], [8.797, 4.752, 7.509], [7.244, 8.629, 12.378], [1.027, 5.717, 9.622], [2.145, 7.383, 7.939], [10.11, 0.345, 8.631], [6.499, 5.414, 10.608], [9.214, 9.191, 14.174], [3.591, 3.579, 9.646], [0.971, 0.713, 7.869], [4.201, 2.12, 5.873], [4.209, 0.537, 5.511], [8.827, 8.846, 5.964], [4.422, 2.752, 12.038], [8.694, 10.328, 9.224], [0.707, 1.694, 6.586], [6.186, 9.282, 5.944], [2.077, 8.446, 6.706], [9.853, 7.606, 6.274], [4.667, 9.713, 6.332], [3.894, 1.189, 11.968], [4.526, 0.236, 13.032], [7.676, 4.914, 11.62], [6.632, 4.633, 9.19], [0.854, 7.152, 8.904], [9.029, 4.074, 11.299], [7.365, 2.613, 7.578], [5.007, 5.172, 11.232], [4.688, 10.034, 7.92], [3.431, 8.738, 10.167], [1.992, 6.904, 11.728], [0.811, 8.348, 9.997], [2.277, 1.417, 12.341], [10.065, 7.369, 7.901], [2.804, 2.816, 5.3], [7.881, 3.848, 8.496], [4.12, 0.727, 10.385], [8.868, 1.172, 11.884], [1.689, 9.894, 7.311], [1.978, 3.761, 7.577], [10.363, 4.944, 11.748], [6.707, 6.986, 10.413], [3.549, 8.567, 6.031], [7.71, 10.076, 7.968], [1.219, 0.276, 12.788], [1.296, 5.498, 11.199], [2.926, 2.761, 8.446], [8.186, 3.61, 5.282], [1.425, 3.113, 6.192], [5.943, 9.406, 10.184], [7.764, 9.569, 13.646], [7.885, 0.6, 13.04], [7.142, 8.498, 10.759], [10.332, 0.504, 11.997], [9.035, 2.753, 12.23], [2.072, 8.395, 10.995], [9.304, 6.249, 5.538], [7.235, 2.443, 5.956], [7.643, 9.903, 6.357], [7.726, 0.898, 5.666], [8.935, 3.597, 9.749], [2.436, 4.472, 11.734], [0.268, 4.088, 5.621], [0.856, 7.983, 5.723], [8.389, 4.775, 24.666], [9.589, 10.049, 19.077], [1.845, 3.022, 24.29], [1.674, 10.085, 18.902], [8.387, 1.276, 24.662], [0.373, 10.024, 22.904], [9.76, 8.273, 23.191], [4.33, 1.239, 21.053], [7.105, 8.313, 20.951], [0.371, 3.025, 22.903], [5.718, 8.158, 19.528], [5.886, 8.044, 17.412], [9.762, 2.938, 19.12], [3.096, 10.03, 22.707], [4.285, 8.217, 21.063], [1.846, 10.023, 24.292], [1.846, 6.522, 24.286], [7.096, 6.523, 24.294], [9.678, 6.73, 18.951], [3.112, 3.061, 20.603], [4.512, 8.275, 23.188], [2.966, 9.991, 20.532], [3.14, 8.275, 24.658], [8.215, 9.992, 20.6], [8.415, 6.638, 20.557], [6.888, 6.385, 19.296], [7.092, 3.022, 24.29], [1.901, 4.639, 19.832], [8.306, 2.913, 20.54], [0.329, 1.115, 19.371], [0.697, 1.274, 24.718], [8.062, 10.159, 16.583], [3.14, 4.772, 24.656], [9.759, 1.273, 23.191], [0.439, 8.336, 19.047], [5.948, 8.277, 24.718], [5.622, 3.022, 22.9], [4.358, 9.912, 19.099], [9.557, 1.25, 21.054], [4.178, 6.82, 18.925], [5.646, 1.246, 19.373], [3.098, 6.525, 22.702], [4.054, 2.578, 18.92], [5.624, 6.525, 22.904], [4.507, 1.272, 23.19], [0.699, 4.776, 24.716], [9.631, 8.324, 21.009], [8.347, 10.024, 22.707], [7.095, 10.023, 24.29], [9.758, 4.774, 23.191], [8.39, 8.273, 24.664], [0.862, 4.051, 18.032], [0.699, 8.271, 24.717], [2.943, 6.469, 20.482], [3.549, 7.781, 17.028], [1.799, 8.162, 20.613], [2.218, 8.144, 15.33], [9.042, 4.766, 21.041], [4.123, 6.343, 15.908], [8.346, 6.523, 22.708], [0.374, 6.523, 22.896], [5.947, 4.773, 24.715], [6.896, 2.956, 19.093], [10.134, 4.599, 16.624], [4.511, 4.773, 23.186], [5.946, 1.273, 24.717], [3.093, 3.019, 22.703], [3.138, 1.275, 24.666], [4.181, 4.803, 21.047], [8.344, 3.027, 22.706], [1.823, 1.443, 20.646], [5.626, 10.024, 22.898], [2.463, 4.041, 16.922], [8.507, 6.727, 16.71], [3.014, 1.228, 16.318], [7.056, 1.175, 20.839], [6.281, 9.861, 16.782], [4.314, 9.496, 16.127], [10.391, 6.943, 14.743], [0.391, 8.666, 15.139], [0.844, 1.995, 17.579], [5.175, 4.641, 17.827], [1.84, 5.269, 14.804], [6.817, 9.931, 18.928], [8.857, 2.022, 16.372], [6.586, 9.391, 14.744], [5.752, 1.156, 17.196], [1.042, 0.052, 14.377], [4.478, 8.309, 13.643], [10.418, 8.758, 16.888], [1.839, 7.224, 18.069]]}, "structure_after_r2SCAN": {"cell_angstrom": [10.5, 10.5, 30.0], "elements": "O O O Si O O Si Si O O O O O O Si O O Si Si O O O Si O O Si Si Si Si O O O Si Si O O O O O O O O O Si O Si O O O O O O Si Si Si O Si O Si O Si O O Si O Si Si O O O O O O O Hf O O O Hf O O O Hf O O O O Hf Hf Hf O Hf Hf Hf O Hf Hf O Hf O Hf Hf O O O Hf Hf O O O O O Hf O O O Hf O O O Hf Hf O Hf O Hf Hf O O O O O O O O O Hf O O O O O O O O Ra Ra O Ta O O Ta O Ra Ra O Ra O O O Ra O O", "tags": "0010101110110011100001100000111101010111100011001100110001111111000011002121222112111212221121211121112122122111121222122221211111122211222212121111111111111111111", "positions_angstrom": [[1.993, 1.491, 8.876], [4.124, 2.274, 7.479], [1.933, 9.373, 12.206], [9.264, 4.665, 5.955], [8.615, 8.853, 9.943], [5.684, 2.677, 5.448], [4.565, 9.841, 9.579], [3.909, 3.978, 11.134], [8.3, 0.861, 10.399], [8.797, 4.752, 7.509], [7.401, 8.455, 12.211], [1.002, 5.716, 9.616], [2.145, 7.383, 7.939], [10.11, 0.345, 8.631], [6.493, 5.399, 10.551], [9.595, 8.873, 13.721], [3.613, 3.581, 9.617], [0.971, 0.713, 7.869], [4.201, 2.12, 5.873], [4.209, 0.537, 5.511], [8.827, 8.846, 5.964], [4.496, 2.76, 11.987], [8.708, 10.309, 9.22], [0.707, 1.694, 6.586], [6.186, 9.282, 5.944], [2.077, 8.446, 6.706], [9.853, 7.606, 6.274], [4.667, 9.713, 6.332], [3.98, 1.181, 11.988], [4.636, 0.274, 13.077], [7.664, 4.921, 11.578], [6.598, 4.571, 9.158], [0.854, 7.152, 8.904], [9.007, 4.038, 11.298], [7.365, 2.613, 7.578], [5.005, 5.192, 11.186], [4.688, 10.034, 7.92], [3.48, 8.701, 10.151], [2.009, 6.887, 11.69], [0.85, 8.363, 9.972], [2.374, 1.41, 12.327], [10.065, 7.369, 7.901], [2.804, 2.816, 5.3], [7.881, 3.848, 8.496], [4.186, 0.693, 10.398], [8.93, 1.113, 11.892], [1.689, 9.894, 7.311], [1.978, 3.761, 7.577], [10.356, 4.885, 11.713], [6.733, 6.936, 10.202], [3.549, 8.567, 6.031], [7.71, 10.076, 7.968], [1.293, 0.28, 12.78], [1.285, 5.485, 11.2], [2.926, 2.761, 8.446], [8.186, 3.61, 5.282], [1.425, 3.113, 6.192], [6.006, 9.365, 10.126], [8.091, 9.284, 13.494], [8.064, 0.382, 13.039], [7.212, 8.414, 10.626], [10.462, 0.611, 11.908], [8.934, 2.713, 12.216], [2.105, 8.382, 10.984], [9.304, 6.249, 5.538], [7.235, 2.443, 5.956], [7.643, 9.903, 6.357], [7.726, 0.898, 5.666], [8.922, 3.572, 9.736], [2.444, 4.45, 11.69], [0.268, 4.088, 5.621], [0.856, 7.983, 5.723], [8.982, 4.279, 24.455], [10.152, 9.608, 18.864], [2.438, 2.526, 24.079], [2.244, 9.587, 18.705], [8.98, 0.78, 24.45], [0.966, 9.527, 22.693], [10.352, 7.776, 22.98], [4.929, 0.748, 20.842], [7.682, 7.846, 20.716], [0.964, 2.528, 22.692], [6.295, 7.668, 19.289], [6.455, 7.597, 17.188], [10.329, 2.454, 18.932], [3.689, 9.534, 22.496], [4.878, 7.708, 20.861], [2.438, 9.527, 24.081], [2.438, 6.026, 24.074], [7.689, 6.027, 24.082], [10.219, 6.262, 18.738], [3.703, 2.57, 20.387], [5.104, 7.779, 22.977], [3.546, 9.482, 20.306], [3.732, 7.779, 24.447], [8.794, 9.521, 20.384], [8.989, 6.161, 20.332], [7.434, 5.904, 19.087], [7.685, 2.526, 24.079], [2.504, 4.173, 19.638], [8.898, 2.435, 20.33], [0.936, 0.638, 19.16], [1.29, 0.778, 24.507], [8.553, 9.801, 16.207], [3.733, 4.276, 24.445], [10.352, 0.777, 22.98], [0.974, 7.862, 18.76], [6.541, 7.781, 24.507], [6.214, 2.526, 22.689], [4.933, 9.416, 18.894], [10.151, 0.766, 20.854], [4.648, 6.409, 18.673], [6.227, 0.8, 19.153], [3.691, 6.029, 22.491], [4.653, 2.123, 18.722], [6.217, 6.029, 22.693], [5.1, 0.776, 22.979], [1.291, 4.28, 24.505], [10.207, 7.848, 20.806], [8.94, 9.528, 22.496], [7.688, 9.527, 24.079], [10.35, 4.278, 22.98], [8.983, 7.777, 24.453], [1.453, 3.575, 17.823], [1.292, 7.774, 24.506], [3.556, 5.958, 20.32], [4.046, 7.466, 16.846], [2.385, 7.609, 20.302], [2.546, 8.111, 15.095], [9.621, 4.288, 20.831], [4.535, 6.14, 15.582], [8.939, 6.027, 22.497], [0.967, 6.027, 22.685], [6.54, 4.277, 24.504], [7.508, 2.485, 18.843], [10.695, 4.136, 16.449], [5.103, 4.277, 22.975], [6.538, 0.777, 24.506], [3.686, 2.523, 22.492], [3.731, 0.779, 24.455], [4.802, 4.3, 20.84], [8.936, 2.531, 22.495], [2.425, 0.953, 20.442], [6.219, 9.528, 22.686], [3.046, 3.65, 16.718], [8.973, 6.234, 16.494], [3.574, 0.939, 16.017], [7.641, 0.707, 20.624], [6.799, 9.432, 16.573], [4.825, 9.159, 15.979], [10.752, 6.711, 14.506], [0.697, 8.44, 14.95], [1.48, 1.56, 17.437], [5.669, 4.238, 17.588], [2.224, 5.08, 14.75], [7.392, 9.48, 18.696], [9.165, 1.722, 16.48], [6.949, 8.934, 14.574], [6.322, 0.745, 16.987], [1.122, 0.047, 14.352], [4.698, 8.168, 13.473], [10.752, 8.321, 16.702], [2.278, 6.839, 17.609]]}, "run_times": ["melt and quench of 2 cells with the learned potential PET-MAD, 64 runs (163 atoms): 2,093 to 5,482 s each on 4 vCPUs (AMD EPYC, Intel Xeon).", "r²SCAN relaxation, 128 runs (163 atoms): 359 to 2,235 s each on 16 vCPUs (AMD EPYC, Intel Xeon).", "HSE06 single point, 4 runs (163 atoms): 521 to 1,198 s each on 16 vCPUs (AMD EPYC, Intel Xeon)."]}